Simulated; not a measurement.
{"formula": "BaCa(CO3)2", "space_group": "P321", "property": "point defect", "of": {"defect": "interstitial O"}, "method": {"name": "HSE06 supercell at one k-point, with the atoms held where r²SCAN left them after a search in PBEsol, and corrected for its size", "program": "VASP 6.6.1, with our DFT code for the band gap and the permittivities, and pydefect 0.10.1 for the correction"}, "notes": ["Charges from +2 to −2 were calculated, in a supercell of 90 atoms whose images lie 10.6 Å apart. There, at one mean-value k-point, away from Γ, VASP relaxed 17 defect structures with PBEsol, and then, with r²SCAN, the best at each charge that the defect held. A relaxation stops, often at its first step in the second functional, once it is predicted to gain under 4 meV more in the first or 8 meV in the second, and that gain is counted. One that runs out of steps may have up to 50 meV left. The size correction (after Kumagai and Oba) uses a static permittivity of 7.0 to 7.9 by axis.", "Each charge's spin was chosen at a k-point that splits degenerate levels, and in PBEsol unless another came close there, so a higher one may be the true one. Only its likeliest places were calculated, so a lower one may have been missed. Only the nearest neighbours are listed, so longer bonds may be left out.", "The remaining notes are on the crystal's structure and ground state.", "The gap in r²SCAN is typically 20 to 30% too narrow, by our tests."], "caution": "Some of these results are doubtful; see the notes after them.", "structure": {"cell": {"a": 8.69, "c": 6.125}, "sites": [["Ba", "3e", 0.3122, 0, 0], ["Ca", "3f", 0.6387, 0, 0.5], ["C", "2c", 0, 0, 0.2656], ["C", "2d", "1/3", "2/3", 0.1833], ["C", "2d", "1/3", "2/3", 0.6439], ["O", "6g", 0.0051, 0.8547, 0.2593], ["O", "6g", 0.1791, 0.6539, 0.1807], ["O", "6g", 0.1902, 0.5139, 0.6401]], "relaxed_in": "r²SCAN", "starting_structure": "a measured one from the Crystallography Open Database"}, "values": {"host_band_gap_eV": 6.1, "stable_charges": [1, 0, -1, -2], "transition_levels": [{"charges": "+1/0", "above_valence_band_eV": 0.27, "below_conduction_band_eV": 5.83}, {"charges": "0/-1", "above_valence_band_eV": 2.67, "below_conduction_band_eV": 3.43}, {"charges": "-1/-2", "above_valence_band_eV": 3.4, "below_conduction_band_eV": 2.7}]}, "ground_state": {"method": "r²SCAN", "program": "our DFT code", "energy_above_hull_meV_per_atom": 0, "magnetic_order": "none"}, "notes_on_the_results": {"notes": ["VASP then ran HSE06 on four of the defect's structures and on the perfect cell, with the atoms held. Those are the states that were stable in r²SCAN or might become so, and the hybrid hasn't tested any other charge. The valence-band top is the perfect cell's highest level, moved by r²SCAN's step from its k-point to the true top, and the gap of 6.1 eV is HSE06's by our DFT code.", "As the Fermi level rises through the gap, the defect's charge goes from +1 to 0, then −1, then −2. (+1/0) lies 0.27 eV above the valence-band top and 5.83 eV below the conduction-band bottom. (0/−1) lies 2.67 eV above the valence-band top and 3.43 eV below the conduction-band bottom. (−1/−2) lies 3.40 eV above the valence-band top and 2.70 eV below the conduction-band bottom.", "Counting from the valence-band top, the study from r²SCAN's energies, in the same gap, has (+1/0) at 0.53 eV; (0/−1) at 2.40 eV; (−1/−2) at 3.39 eV.", "At a charge of −2, it has 3 Ca at 2.23 to 2.32 Å, 2 O at 2.61 to 2.64 Å and 1 Ba at 2.91 Å, and 2 O atoms have moved 0.9 Å away from it. At a charge of −1, with one unpaired electron and 88% of the atoms' spin on one O, it has 1 C at 1.28 Å, and one O atom has moved 1.0 Å away from it. At a charge of 0, it has 1 O at 1.45 Å. At a charge of +1, with one unpaired electron and 61% of the atoms' spin on one O, it has 1 O at 1.39 Å.", "At a charge of +1, HSE06 leaves a force of 1.2 eV/Å, net of any in the perfect cell, on an atom, so that state might gain up to some tenths of an eV by relaxing.", "In the study in r²SCAN, the last hole at a charge of +1 is bound hardly more deeply, if at all, than one that traps itself in the perfect crystal, which gains 0.83 eV with its self-interaction avoided. So it may belong or pass to the host, and that charge may not be stable. HSE06 often makes so wide a gap too narrow, by a few tenths of an eV or, in the widest, by over 2 eV, so levels may lie further from one edge or both than is given, and one just inside the true gap may be missed.", "Another form of this crystal is 3 meV per atom lower, so this one may be unstable to a distortion that this supercell can't hold."], "on_the_method": {"known_error": "This sort of defect wasn't checked systematically, but donors' levels deeper than 0.1 eV were 0.3 eV from measured ones on average, and anion vacancies' 0.5 eV."}}, "run_times": {"this_property": ["Our DFT code, r²SCAN single point (30 atoms, 36 k-points): 22 s on 4 vCPUs (AMD EPYC).", "Our DFT code, HSE06 single point (30 atoms, 18 k-points): 71 s on 16 vCPUs (AMD EPYC).", "Our DFT code, r²SCAN single point with band energies (30 atoms, 60 k-points, bands at 4 k-points): 23 s on 4 vCPUs (AMD EPYC).", "Our DFT code, r²SCAN DFPT Γ-point phonons, permittivity and Born charges with their ground state (30 atoms, 36 k-points, further k-points of its own for the field's response): 93 s on 16 vCPUs (AMD EPYC).", "pydefect, finite-size charge corrections, 19 runs: 2 to 3 s each on 4 vCPUs, summing to 40 s.", "Its runs, timed or not, include those on the perfect crystal, and the semilocal search for the defect's structures."]}}